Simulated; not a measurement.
{"formula": "NdRu3B2", "space_group": "P6/mmm", "property": "electric field gradients and quadrupole couplings", "method": {"name": "r²SCAN", "program": "our DFT code", "known_error": "In our tests on 74 crystals, 83 quadrupole couplings of various elements lay typically 10% from the measured ones, and within 25% four times in five, though small ones can be far off."}, "notes": ["The gradients are for atoms at rest. Vzz is the tensor's principal value of largest size. A coupling is the size of eQVzz/h, for the isotope's tabulated quadrupole moment Q (Stone, IAEA, INDC(NDS)-0833, 2021).", "In our tests on five metals of lanthanides with 4f in the core, each relaxed in both codes, our DFT code's and VASP's gradients at atoms other than the lanthanide and Pt differed by up to a quarter, and small ones and their asymmetries by more.", "Any hyperfine field from the 4f moments of Nd is left out.", "The remaining notes are on the crystal's structure and ground state.", "Nd is calculated as trivalent, with its 4f electrons held in the core, so their moment and levels are left out. Its PAW file is pslibrary's, regenerated with an added f projector that was set by agreement with VASP."], "caution": "Some of these results are doubtful; see the notes after them.", "values": {"sites": {"Nd": {"Vzz_1e21_V_per_m2": null}, "Ru": {"Vzz_1e21_V_per_m2": -6.47, "asymmetry": 0.96, "isotope": "101Ru", "quadrupole_coupling_size_MHz": 72.0, "highest_NQR_line_MHz": 19.1}, "B": {"Vzz_1e21_V_per_m2": -0.14, "asymmetry": 0.0, "Vzz_axis": "along c", "isotope": "11B", "quadrupole_coupling_size_MHz": 0.135, "highest_NQR_line_MHz": 0.067}}}, "structure": {"cell": {"a": 5.538, "c": 3.029}, "sites": [["Nd", "1a", 0, 0, 0], ["Ru", "3g", 0.5, 0, 0.5], ["B", "2c", "1/3", "2/3", 0]], "relaxed_in": "r²SCAN", "starting_structure": "a measured one from the Crystallography Open Database"}, "ground_state": {"method": "r²SCAN", "program": "our DFT code", "energy_above_hull_meV_per_atom": 40, "magnetic_order_without_4f_moments": "none"}, "notes_on_the_results": {"notes": ["In 10²¹ V/m², Vzz comes out as +31.0 (asymmetry 0.00) at Nd. That isn't given as a value, since the 4f electrons are frozen as a round shell, which leaves out their own gradient.", "By Löwdin's projections, B's p orbital along the axis of Vzz holds 0.84 electrons, and the two across it 0.84 each on average. These counts move charge from anions to cations, so they compare only between sites with like neighbours, and to about 0.03 electron. In our tests an imbalance of under 0.2 electron followed the gradient poorly.", "At Ru, a coarser mesh of k-points may change the gradient by up to a quarter, or by 0.04 × 10²¹ V/m² where it is small.", "Where the asymmetry is near 1, Vzz's sign and axis say little."]}, "run_times": {"this_property": ["Our DFT code, r²SCAN single point with electric field gradients, 2 runs (6 atoms): 18 s (3,024 k-points) and 19 s (6,075 k-points) on 4 vCPUs (AMD EPYC).", "Our DFT code, r²SCAN single point (6 atoms, 1,296 k-points): 12 s on 4 vCPUs (AMD EPYC).", "Together these used 3.3 vCPU-minutes."]}}